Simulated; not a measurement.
{"formula": "ScNi4Zn2", "space_group": "I4/mmm", "property": "relaxed structure and formation energy", "method": {"name": "r²SCAN", "program": "dft", "known_error": "On alloys and other crystals with few anions or none in our tests, it missed measured formation enthalpies by 0.05 eV per atom and volumes by 1.5% on average. Its competing phases and elements may have used any of our builds. Put on one zero, their energies agreed within 0.13 meV per atom in nine of ten, but about one magnetic run in fifty ended in another state."}, "notes": ["A learned potential took the relaxation's first steps, and DFT finished it. No distortion of lower symmetry was looked for, except any that an order of spins or orbitals brings, so the crystal may be unstable against one.", "The hull is built from a list of measured and predicted phases of these elements, in the same method. Most of those were relaxed by a learned potential and then loosely by DFT, which in a few left the potential's cell as it was.", "In our tests the cohesive energies of 22 transition metals missed by 0.4 eV per atom on average, and a compound carries its elements' errors in proportion.", "The states at the Fermi level are averaged over about 0.1 eV.", "The formation energy is relative to hcp Sc (ferromagnetic in r²SCAN, unlike the real metal; the moments lower that metal by about 40 meV per Sc atom), ferromagnetic fcc Ni and hcp Zn.", "Our list of phases has no other structure of this formula, so none was compared."], "values": {"formation_energy_eV_per_atom": -0.26, "energy_above_hull_meV_per_atom": 104, "cohesive_energy_eV_per_atom": 3.91, "band_gap_eV": 0.0, "states_at_fermi_level_per_eV_per_atom": 0.66, "unenhanced_sommerfeld_coefficient_mJ_per_K2_per_mol_of_atoms": 1.55, "density_g_per_cm3": 7.67, "volume_Å3_per_atom": 12.69, "magnetic_order": "none", "dimensions_of_bonding": 3, "is_polar": false, "nearest_neighbours_Å": {"Ni–Ni": 2.37, "Zn–Zn": 2.42, "Sc–Ni": 2.61}, "neighbours": {"Sc": "12 Ni (4 at 2.61 and 8 at 2.94 Å)", "Ni": "4 Ni (2 at 2.37 and 2 at 2.59 Å), 4 Zn at 2.50 Å and 3 Sc (1 at 2.61 and 2 at 2.94 Å)", "Zn": "2 Zn at 2.42 Å and 8 Ni at 2.50 Å"}, "shortest_distances_of_other_pairs_Å": {"Sc–Zn": 3.26}, "lowest_mixture_of_other_formulas": [{"formula": "ScNi4Zn", "space_group": "F-43m", "share_of_atoms": 0.643, "formation_energy_eV_per_atom": -0.384, "structure_is_by_analogy": true}, {"formula": "ScNi2Zn3", "space_group": "Imm2", "share_of_atoms": 0.214, "formation_energy_eV_per_atom": -0.379, "structure_is_from": "our own calculations"}, {"formula": "NiZn", "space_group": "P4/mmm", "share_of_atoms": 0.143, "formation_energy_eV_per_atom": -0.254, "structure_is_from": "the Materials Project"}], "energy_above_that_mixture_meV_per_atom": 104}, "structure": {"cell": {"a": 6.061, "c": 4.838}, "sites": [["Sc", "2a", 0, 0, 0], ["Ni", "8h", 0.3041, 0.3041, 0], ["Zn", "4d", 0, 0.5, 0.25]], "relaxed_in": "r²SCAN", "before_relaxation": {"source": "a calculated one from the Alexandria database", "space_group": "I4/mmm", "cell": {"a": 6.136, "c": 4.9}, "sites": [["Sc", "2a", 0, 0, 0], ["Ni", "8h", 0.3037, 0.3037, 0], ["Zn", "4d", 0, 0.5, 0.25]]}}, "notes_on_the_results": {"notes": ["No lower state came from starting with parallel or opposed spins."]}, "run_times": {"relaxation_and_ground_state": ["The learned potential PET-OMat, first guess at the structure, which DFT may not use (7 atoms): 8 s on 4 vCPUs (AMD EPYC).", "r²SCAN single point, 11 runs: from 8 s (7 atoms, 320 k-points, light settings) to 31 s (14 atoms, 160 k-points, spin-polarised, light settings) on 4 vCPUs (Intel Xeon), summing to 3.8 min.", "r²SCAN relaxation (7 atoms, 8×8×8 k-mesh, 5 steps): 15 s on 4 vCPUs (Intel Xeon).", "r²SCAN single point with band energies (7 atoms, 8×8×8 k-mesh, bands at 248 k-points): 34 s on 4 vCPUs (Intel Xeon).", "Together these used 19 vCPU-minutes."]}}